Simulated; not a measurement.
{"formula": "Mg3Ni4In", "space_group": "P4/mmm", "property": "magnetic ground state among collinear orders", "method": {"name": "r²SCAN", "program": "dft", "known_error": "On metals of V to Ni other than oxides and halides in our tests, it told rightly whether a magnet has a net moment or is an antiferromagnet in 82 of 96, made strong magnets' net moments 14% too large on average, and gave moments to 13 of 22 that have no magnetic order. Its competing phases and elements may have used any of our builds. Put on one zero, their energies agreed within 0.13 meV per atom in nine of ten, but about one magnetic run in fifty ended in another state."}, "notes": ["The moments are spins alone, and a site's is that within a sphere whose radius is about 0.4 of its atom's shortest bond.", "Moments that are too large can reverse the polarisation's sign, as they do in iron.", "In our tests r²SCAN made most magnetic metals' net moments too large, a few by over half. A weak moment can be several times too large, and even a large one may not be real."], "caution": "Some of these results are doubtful; see the notes after them.", "values": {"magnetic_order": "ferromagnetic", "kind_of_order_is_decided_in_this_method": false, "net_moment_μB_per_formula_unit": 1.14, "magnetisation_T": 0.12, "site_moments_μB": {"Ni": 0.33}, "spin_polarisation_at_fermi_level_percent": -20, "list_of_orders": [{"order": "parallel spins", "energy_meV_per_magnetic_atom": 0}, {"order": "no moments", "energy_meV_per_magnetic_atom": 4.6}]}, "structure": {"cell": {"a": 4.293, "c": 6.104}, "sites": [["Mg", "1a", 0, 0, 0], ["Mg", "1b", 0, 0, 0.5], ["Mg", "1c", 0.5, 0.5, 0], ["Ni", "4i", 0, 0.5, 0.2475], ["In", "1d", 0.5, 0.5, 0.5]], "relaxed_in": "r²SCAN", "starting_structure": "a calculated one from the Alexandria database"}, "ground_state": {"method": "r²SCAN", "program": "dft", "energy_above_hull_meV_per_atom": 46}, "notes_on_the_results": {"notes": ["By their coarse meshes of k-points, the list's energies can be several meV off.", "The polarisation is averaged over about 0.1 eV, and is negative since it favours the minority spin.", "The magnetic order is undecided, since the lowest states are too close to rank with confidence. One of them has no moments, and the values are for another. DFT often gives a metal weak moments that the real one lacks, so this one's may not be real.", "This is the lowest state found from 14 collinear starts. The list's distances and energies, per Ni, are from rougher runs with fewer k-points, on the structure relaxed from parallel spins. With the two compared states relaxed and with the full k-points, the best other state lies 2.7 meV per Ni higher."]}}